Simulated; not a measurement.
{"step": "Al(N(CH3)2)2Cl* → Al(N(CH3)2)Cl* + N(CH3)2*", "face": "NiAl(100)", "about": "Part of a network of reactions for the thermal atomic layer deposition of NiAl on itself. The slab was cut from the crystal at rev-vdW-DF2's lattice (a = 2.881 Å), and is 8.6 Å thick, with its lowest 57% of atoms held and Al outermost. In rev-vdW-DF2 its surface energy is 26% above that of the lowest face that was tried, (110), at chemical potentials midway between those of the film's equilibria with its two neighbouring solids. In rev-vdW-DF2's tests of this slab with Cl, CO and an adatom, a finer k-mesh than the energies' moved an energy of adsorption by up to 0.02 eV (1.4%), a wider cell (where the site was the same) by 0.007 eV (0.4%), and more held layers by 0.03 eV (1.9%), where the percentages are of those energies' mean size.", "method": "Plane-wave PAW DFT in our DFT code. rev-vdW-DF2 made the structures and vibrations, from starts that learned potentials proposed, and r²SCAN+rVV10, optB88-vdW and RPBE are single points on those structures. optB88-vdW is close kin to rev-vdW-DF2, so their agreement shows little, and RPBE has no dispersion, so it binds large fragments too weakly. A star marks what is adsorbed. Each fragment is alone in its cell on a clean face, where a film that grows is crowded and rough. Energies are electronic, with no zero-point energy unless they say so. The slab is Al48Ni36, with its lowest 48 atoms held, in a cell of 1.00 nm² by 25 Å, with a dipole correction. Its k-mesh is 2×2 shifted for structures and 3×3 shifted for energies, which are extrapolated from a Gaussian smearing of 0.2 eV. Each energy had a search for lower electronic states. rev-vdW-DF2's also tested for a magnet, and the other methods have spin only where it found one. Wavenumbers are with the slab held still, so by the reduced mass the stretch of a bond to one of its atoms is too low, by up to about half where that atom is much the lighter. Reactants and products are each at their lowest found, and apart, from runs that aren't among those timed here. Free molecules and solids were relaxed in rev-vdW-DF2 too, in cells and meshes of their own, and each method has one cutoff for them and the slab. Atoms count as bonded within 1.22 times the sum of their covalent radii plus 0.1 Å, and hollows of different stacking aren't told apart.", "search": "The learned potential PET-MAD began 18 scans and 40 guesses with the bonds half made, and refined the lowest, which it also tried at 24 other places. Another learned potential climbed from 32 copies of the lowest tops. DFT tried 3 of the lowest paths, and a lower one may exist. Moves between sites and conformers are taken to be faster than the step. One calculator jumped between all these structures, which is the likely cause of any warning on its trajectory's energy.", "known_errors": ["Against 15 barriers of small molecules on Ru, Rh, Ir and NiAl, derived from measurements (three are those of functionals that match molecular beams, one of them RPBE), the mean absolute error was 0.41 eV (46% of the mean size) in rev-vdW-DF2, 0.50 (55%) in r²SCAN+rVV10, 0.35 (39%) in optB88-vdW and 0.16 (18%) in RPBE. On average rev-vdW-DF2 put the 7 from the gas 0.56 eV (77%) too low, the 5 splittings on the surface 0.29 eV (31%) too low and the 3 recombinations 0.28 eV (22%) too high. In rev-vdW-DF2, 29 differences between them of over 0.2 eV (0.87 on average) were 58% off, and 86% had the right sign. So rev-vdW-DF2 missed our pass mark (0.2 eV and 25%, with differences under 50% off and 85% right in sign). RPBE met it. Trends between faces are barely tested. No measured case had a halogen, a precursor or a large ligand, or was on Mo or a silicide.", "In all 26 whole reactions that were checked against tabulated enthalpies (of metal halides, carbonyls and RuO₄), all four methods put the way from the gaseous precursor to the film too far uphill, by a mean 1.6 to 1.9 eV a molecule (47% to 57% of the mean size). Their spread doesn't show this error, and how it's shared among the steps is unknown.", "A random 162 steps were searched again on PET-MAD alone, about three times as hard and from another seed. In rev-vdW-DF2 its top was over 0.1 eV lower (about 14% of a typical barrier) in 24, and that much higher in 11. Only 10 of the lower ones were converged saddles that lead to the products, and those were at most 0.5 eV lower.", "As a test of the program alone, VASP made r²SCAN+rVV10 single points on the same structures for 1099 steps of smaller fragments without spin. Its barriers differed from our DFT code's by a mean 0.004 eV (0.6% of their mean size), and by at most 0.03."], "outcome": "The top is a saddle that was converged on DFT's forces, with a negative curvature along its mode. DFT relaxations from its two sides gave the structures before and after it. Those could stop at 0.05 eV/Å, so either may be a shelf and no true minimum.", "top_above_the_reactants_eV": {"rev-vdW-DF2": 0.84, "r²SCAN+rVV10": 0.95, "optB88-vdW": 0.84, "RPBE": 0.75, "range": "0.20 eV, 24% of their mean size (0.11 eV without RPBE)"}, "top_above_the_free_molecule_eV": {"rev-vdW-DF2": -2.73, "r²SCAN+rVV10": -2.86, "optB88-vdW": -2.84, "RPBE": -1.22, "range": "1.64 eV, 68% of their mean size (0.13 eV without RPBE)", "signs": "agree"}, "reaction_energy_eV": {"rev-vdW-DF2": 0.05, "r²SCAN+rVV10": 0.07, "optB88-vdW": 0.11, "RPBE": -0.17, "range": "0.28 eV, of values near zero (0.06 eV without RPBE)", "signs": "differ, but only by RPBE's"}, "rates": {"about": "By transition-state theory, at kT/h over the highest in free energy of the top and the two sides, with no tunnelling, diffusion or count of equivalent paths. Where two fragments meet, a constant is per site, and is to be multiplied by both coverages. The adsorbate's atoms vibrate harmonically on a rigid slab, with imaginary modes and those under 50 cm⁻¹ raised to that, which understates the entropy of what is loosely bound.", "°C": [200, 300, 400], "forward": {"rev-vdW-DF2_zero_point_change_to_the_top_eV": -0.07, "rev-vdW-DF2_prefactor_over_the_top_at_300_°C_per_s": "3.4e+13", "log10_rate_constant_per_s": {"rev-vdW-DF2": [5.2, 6.7, 7.8], "r²SCAN+rVV10": [4.0, 5.7, 6.9], "optB88-vdW": [5.3, 6.8, 7.8], "RPBE": [6.2, 7.5, 8.4], "range": [2.2, 1.8, 1.5], "range_without_RPBE": [1.3, 1.1, 0.9]}}, "backward": {"rev-vdW-DF2_zero_point_change_to_the_top_eV": -0.03, "rev-vdW-DF2_prefactor_over_the_top_at_300_°C_per_s": "6.0e+12", "log10_rate_constant_per_s": {"rev-vdW-DF2": [4.6, 6.1, 7.1], "r²SCAN+rVV10": [3.7, 5.3, 6.4], "optB88-vdW": [5.4, 6.7, 7.6], "RPBE": [3.3, 5.0, 6.1], "range": [2.1, 1.7, 1.5], "range_without_RPBE": [1.7, 1.4, 1.2]}}, "from_the_gas": {"about": "Of an ideal gas that is trapped at every collision, and then either leaves or takes this step, on 15 sites a nm².", "collisions_per_site_and_s_at_10_Pa": [6600.0, 6000.0, 5500.0], "log10_chance_per_collision": {"rev-vdW-DF2": [0.0, 0.0, 0.0], "r²SCAN+rVV10": [0.0, 0.0, 0.0], "optB88-vdW": [0.0, 0.0, 0.0], "RPBE": [0.0, 0.0, 0.0], "range": [0.0, 0.0, 0.0], "range_without_RPBE": [0.0, 0.0, 0.0]}}}, "in_rev-vdW-DF2": {"apart": {"Al(N(CH3)2)2Cl*": "Al to 3 Al; N to 1 Al (×2)", "Al(N(CH3)2)Cl*": "Al to 4 Al; N to 1 Al", "N(CH3)2*": "N to 2 Al"}, "along_the_path": {"before": {"eV_against_the_top_on_the_structures_mesh": -0.85, "parting_Al1–N6_Å": 2.01, "bonded": "Al to 3 Al; N to 1 Al (×2)"}, "top": {"eV_against_the_top_on_the_structures_mesh": 0.0, "parting_Al1–N6_Å": 3.3, "bonded": "Al to 2 Al; N to 1 Al (×2)"}, "after": {"eV_against_the_top_on_the_structures_mesh": -0.37, "parting_Al1–N6_Å": 4.76, "bonded": "Al to 4 Al; N to 1 Al (×2)"}}, "at_the_top": {"bonds_to_the_slab_Å": {"Al1–Al(s)": [2.48, 3.03], "N6–Al(s)": [1.88], "N15–Al(s)": [2.03]}, "own_bonds_Å": {"C2–N6": 1.46, "N6–C7": 1.46, "Al1–N15": 1.97, "C11–N15": 1.49, "N15–C16": 1.49, "Al1–Cl20": 2.14}, "bader_charge_e": -1.61, "bader_charges_e": {"Al1": 0.97, "C2": 0.31, "N6": -1.36, "C7": 0.32, "C11": 0.28, "N15": -1.51, "C16": 0.26, "Cl20": -0.82}, "work_function_eV": {"clean": 4.22, "with_it": 4.13}, "largest_move_of_a_slab_atom_Å": 0.23, "wavenumbers_cm-1": "90i 55 65 76 87 109 125 131 177 186 193 207 219 239 257 264 278 288 313 334 469 497 503 523 877 926 999 1035 1066 1071 1080 1106 1120 1136 1192 1208 1377 1378 1403 1404 1406 1411 1421 1426 1429 1433 1444 1450 2769 2793 2889 2890 2901 2902 2949 2955 2957 2964 2977 2994", "structure_Å": "Al1 0.00 0.00 2.28; C2 3.29 1.24 2.78; H3 3.00 1.12 3.84; H4 3.22 0.25 2.30; H5 4.37 1.54 2.77; N6 2.44 2.21 2.10; C7 2.43 3.44 2.87; H8 1.78 4.20 2.42; H9 3.45 3.90 2.96; H10 2.07 3.26 3.91; C11 -2.69 0.89 2.86; H12 -3.49 1.63 2.74; H13 -3.04 -0.07 2.46; H14 -2.48 0.76 3.94; N15 -1.45 1.33 2.16; C16 -1.01 2.58 2.83; H17 -0.84 2.40 3.91; H18 -1.78 3.37 2.72; H19 -0.07 2.93 2.39; Cl20 0.26 -0.47 4.35; Al(s) -1.55 1.49 0.14; Al(s) 0.91 -0.19 -0.02; Al(s) 2.40 2.26 0.22"}}, "notes": ["No barrier was sought between the gas and its adsorbed state."], "run_times": ["a search for a fragment's poses with the learned potential PET-MAD (104 atoms): 515 s on 16 vCPUs (Intel Xeon).", "a search for a step's saddles with the learned potential PET-MAD (104 atoms): 753 s on 16 vCPUs (Intel Xeon).", "rev-vdW-DF2 search for a saddle and its ends in our DFT code, with the learned potential PET-MAD choosing the steps (104 atoms): 743 s on 16 vCPUs (Intel Xeon).", "rev-vdW-DF2 relaxation of a slab in our DFT code (84 atoms): 53 s on 16 vCPUs (Intel Xeon).", "rev-vdW-DF2 single point on a slab in our DFT code, with a search for lower electronic states, 3 runs (84 to 104 atoms): 25 to 516 s each on 16 vCPUs (AMD EPYC, Intel Xeon).", "r²SCAN+rVV10 single point on a slab in our DFT code, with a search for lower electronic states, 2 runs (84 to 104 atoms): 214 to 319 s each on 16 vCPUs (Intel Xeon).", "optB88-vdW single point on a slab in our DFT code, with a search for lower electronic states, 2 runs (84 to 104 atoms): 37 to 125 s each on 16 vCPUs (AMD EPYC, Intel Xeon).", "RPBE single point on a slab in our DFT code, with a search for lower electronic states, 2 runs (84 to 104 atoms): 32 to 58 s each on 16 vCPUs (AMD EPYC, Intel Xeon).", "searches for saddles and their ends with a learned potential, and not DFT (104 atoms): 21 s on one shared H100.", "rev-vdW-DF2 force constants of an adsorbate by finite differences in our DFT code, 4 runs (104 atoms): 353 to 1,275 s each on 16 vCPUs (AMD EPYC, Intel Xeon)."]}